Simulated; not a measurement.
{"formula": "Cs2Hg3Ge2S8", "space_group": "P-1", "property": "Seebeck coefficient against doping and temperature", "of": {"carriers": "electrons"}, "method": {"name": "Boltzmann equation at a constant relaxation time, on r²SCAN's bands with spin–orbit coupling and without rVV10", "program": "The DFT code and BoltzTraP2 26.3.1", "known_error": "In our only tests with gaps over 1 eV in r²SCAN, on three oxides and TiCoSb, whose gaps reach 2.2 eV, it fell short of all 14 measured coefficients, typically by a third. Our checks add no k-points between the lines that a note describes, so a value can occasionally be off by several times what they show, above all where many bands cross near an edge, as in a supercell."}, "notes": ["Each mass is that of one parabolic band with as many electrons and the same conductivity or Seebeck coefficient.", "The values without an axis are for grains of all orientations side by side. In so low a symmetry the axes are the conductivity's principal ones, which are found anew at each doping and temperature.", "While one sign of carrier conducts, the coefficient depends on how the relaxation time changes with energy, and not on its length. The second set of values has scattering in proportion to the density of states, which in doped crystals missed measurements by more, nearly always falling short, and sometimes had the wrong sign.", "Doping only moves the Fermi level in the static crystal's bands, which is crude at 10²¹ per cm³. Phonon drag and polarons are left out, and whether the crystal can be so doped or so heated isn't calculated.", "The remaining notes are on the crystal's structure and ground state.", "The gap in r²SCAN+rVV10 is typically 20 to 30% too narrow, by our tests."], "structure": {"cell": {"a": 6.601, "b": 7.812, "c": 9.03, "alpha": 107.9, "beta": 91.8, "gamma": 108.33}, "sites": [["Cs", "2i", 0.3938, 0.5414, 0.7546], ["Hg", "1a", 0, 0, 0], ["Hg", "2i", 0.1929, 0.9265, 0.6171], ["Ge", "2i", 0.2335, 0.8355, 0.2357], ["S", "2i", -0.0007, 0.7037, 0.0122], ["S", "2i", 0.1663, 0.647, 0.3815], ["S", "2i", 0.2159, 0.1187, 0.3722], ["S", "2i", 0.4487, 0.1372, 0.8488]], "relaxed_in": "r²SCAN+rVV10", "starting_structure": "a calculated one from the Materials Cloud three-dimensional crystals database, as copied in the data set Massive Atomic Diversity"}, "values": {"net_doping_per_cm3": [1e+18, 1e+19, 1e+20, 1e+21], "seebeck_coefficient_microvolt_per_K": {"300 K": [-371, -184, -63, -29], "600 K": [-478, -286, -138, -56], "900 K": [-564, -369, -200, -79]}, "seebeck_coefficient_with_scattering_by_density_of_states_microvolt_per_K": {"300 K": [-321, -138, -15, -5], "600 K": [-406, -213, -46, 6], "900 K": [-466, -270, -90, 11]}, "seebeck_coefficient_by_axis_microvolt_per_K": {"best conducting": {"300 K": [-372, -185, -69, -32], "600 K": [-489, -297, -158, -57], "900 K": [-583, -388, -220, -78]}, "second": {"300 K": [-370, -184, -56, -16], "600 K": [-467, -273, -113, -51], "900 K": [-538, -343, -169, -80]}, "third": {"300 K": [-371, -184, -56, -17], "600 K": [-467, -273, -113, -53], "900 K": [-540, -344, -171, -83]}}, "conductivity_over_relaxation_time_1e18_per_ohm_m_s": {"300 K": [0.074, 0.72, 6.0, 32], "600 K": [0.065, 0.63, 5.3, 30], "900 K": [0.052, 0.51, 4.5, 26]}, "conductivity_over_relaxation_time_by_axis_1e18_per_ohm_m_s": {"best conducting": {"300 K": [0.11, 1.1, 9.4, 75], "600 K": [0.1, 1.0, 9.0, 66], "900 K": [0.088, 0.87, 8.0, 56]}, "second": {"300 K": [0.065, 0.63, 5.1, 13], "600 K": [0.054, 0.53, 4.1, 13], "900 K": [0.04, 0.39, 3.2, 13]}, "third": {"300 K": [0.044, 0.43, 3.4, 8.8], "600 K": [0.037, 0.36, 2.8, 9.4], "900 K": [0.027, 0.27, 2.2, 9.3]}}, "fermi_level_above_the_conduction_band_bottom_eV": {"300 K": [-0.04, 0.03, 0.18, 0.41], "600 K": [-0.15, -0.03, 0.14, 0.4], "900 K": [-0.3, -0.12, 0.09, 0.37]}, "conductivity_mass_in_electron_masses": {"300 K": [0.38, 0.39, 0.47, 0.87], "600 K": [0.44, 0.45, 0.53, 0.95], "900 K": [0.54, 0.55, 0.63, 1.1]}, "seebeck_mass_in_electron_masses": {"300 K": [0.39, 0.39, 0.46, 0.96], "600 K": [0.44, 0.46, 0.59, 0.94], "900 K": [0.57, 0.59, 0.69, 0.92]}, "highest_power_factor_over_relaxation_time_1e10_W_per_m_K2_s": {"300 K": 6.0, "600 K": 15, "900 K": 22}, "doping_at_that_power_factor_per_cm3": {"300 K": 4e+20, "600 K": 4e+20, "900 K": 4e+20}, "seebeck_coefficient_at_that_power_factor_microvolt_per_K": {"300 K": -59, "600 K": -95, "900 K": -129}, "with_a_coefficient_of_at_least_100_microvolt_per_K": {"highest_power_factor_over_relaxation_time_1e10_W_per_m_K2_s": {"300 K": 2.6, "600 K": 14}, "doping_at_that_power_factor_per_cm3": {"300 K": 2e+19, "600 K": 3e+20}, "seebeck_coefficient_at_that_power_factor_microvolt_per_K": {"300 K": -134, "600 K": -101}}, "gap_of_these_bands_eV": 2.32}, "ground_state": {"method": "r²SCAN+rVV10", "program": "dft", "energy_above_hull_meV_per_atom": 0, "magnetic_order": "none"}, "notes_on_the_results": {"notes": ["The bands have a gap of 2.32 eV, against a gap of 2.31 eV without spin–orbit coupling.", "Within 0.3 eV of their bottom, the conduction bands have minima at Γ (one valley) and at a point near k = (0.3, 0.02, −0.46) (2 valleys, 0.26 eV higher). Here k is in the reciprocal axes of the conventional cell. Valleys with a barrier of under 15 meV between them count as one. Where two bands cross, the interpolation can make the crossing look like a valley.", "The sums count the calculated bands' states within 1.2 eV of the band edges, with BoltzTraP2's limit on the Fermi function's argument (fd._FD_XMAX) set to 60. For the second set, our script finds the mean squared velocity at each energy in bins of 0.005 meV, on up to eight randomly shifted k-meshes.", "BoltzTraP2 interpolated the bands from 1,355 k-points that symmetry leaves distinct, and misses further points near the edges by about 1 meV. The crystal's lattice planes lie up to 8.5 Å apart, so each k-point near a band edge was put on a line of 16 across the zone, at right angles to those planes. As a check, the sums were repeated with lines of half as many, and with a Fourier series that is smoother from one line to the next, each time with other random shifts. That changes the given tables of Seebeck coefficients and conductivities by 1% or less, with a coefficient's size taken as at least 86 μV/K and at most 500.", "The highest power factor is sought among the dopings of 10¹⁷ to 10²¹ per cm³ that give the coefficient the carriers' own sign, and leave the Fermi level within 0.5 eV of the gap. At 300 and 600 K its coefficient is under 100 μV/K in size, so the carriers' own conduction of heat would leave a poor thermoelectric."]}, "run_times": {"this_property": ["r²SCAN single point (15 atoms, 24 k-points): 10 s on 4 vCPUs (AMD EPYC).", "r²SCAN single point (15 atoms, 100 k-points): 13 s on 16 vCPUs (AMD EPYC).", "r²SCAN single point with band energies (15 atoms, 24 k-points, bands at 113 k-points): 16 s on 16 vCPUs (AMD EPYC).", "r²SCAN single point with band energies (15 atoms, 24 k-points, bands at 7 k-points): 12 s on 4 vCPUs (AMD EPYC).", "r²SCAN+SOC single point with band energies, 3 runs (15 atoms, 24 k-points): from 32 s (bands at 43 k-points) to 95 s (bands at 185 k-points) on 16 vCPUs (AMD EPYC), summing to 2.7 min.", "r²SCAN+SOC single point with band energies, 5 runs (15 atoms, 24 k-points): from 1.7 min to 4.5 min (both of those: bands at 223 k-points) on 16 vCPUs (Intel Xeon), summing to 15 min.", "BoltzTraP2, band interpolation and Boltzmann transport, 3 runs (15 atoms, 14 bands): from 13 s (679 irreducible k-points) to 19 s (1,355 irreducible k-points) on 4 vCPUs (AMD EPYC), summing to 49 s.", "BoltzTraP2, band interpolation and search for valleys (15 atoms, 14 bands, 247 irreducible k-points): 3 s on 4 vCPUs (Intel Xeon).", "Together these used 5.0 vCPU-hours."]}}